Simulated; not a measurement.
{"formula": "Zr3Rh4Cu", "space_group": "Pmmm", "property": "electric field gradients and quadrupole couplings", "method": {"name": "r²SCAN", "program": "dft", "known_error": "In our tests on 74 crystals, 83 quadrupole couplings of various elements lay typically 10% from the measured ones, and within 25% four times in five, though small ones can be far off."}, "notes": ["The gradients are for atoms at rest. Vzz is the tensor's principal value of largest size. A coupling is the size of eQVzz/h, for the isotope's tabulated quadrupole moment Q (Stone, IAEA, INDC(NDS)-0833, 2021). A site's number counts its element's sites in the structure's order."], "caution": "Some of these results are doubtful; see the notes after them.", "structure": {"cell": {"a": 3.553, "b": 4.226, "c": 8.683}, "sites": [["Zr", "1a", 0, 0, 0], ["Zr", "2r", 0, 0.5, 0.2773], ["Rh", "1f", 0.5, 0.5, 0], ["Rh", "1h", 0.5, 0.5, 0.5], ["Rh", "2s", 0.5, 0, 0.2558], ["Cu", "1c", 0, 0, 0.5]], "relaxed_in": "r²SCAN", "starting_structure": "a guess, made by putting other elements into another crystal's structure, and relaxing or resizing it with learned potentials"}, "values": {"sites": {"Zr1": {"Vzz_1e21_V_per_m2": -5.42, "asymmetry": 0.68, "isotope": "91Zr", "quadrupole_coupling_size_MHz": 23.1, "highest_NQR_line_MHz": 6.43}, "Zr2": {"Vzz_1e21_V_per_m2": -2.29, "asymmetry": 0.4, "isotope": "91Zr", "quadrupole_coupling_size_MHz": 9.73, "highest_NQR_line_MHz": 2.83}, "Rh1": {"Vzz_1e21_V_per_m2": 5.35, "asymmetry": 0.83}, "Rh2": {"Vzz_1e21_V_per_m2": -11.0, "asymmetry": 0.38}, "Rh3": {"Vzz_1e21_V_per_m2": -6.09, "asymmetry": 0.82}, "Cu": {"Vzz_1e21_V_per_m2": -2.83, "asymmetry": 0.05, "Vzz_axis": "along a", "isotope": "63Cu", "quadrupole_coupling_size_MHz": 15.0, "highest_NQR_line_MHz": 7.53}}}, "ground_state": {"method": "r²SCAN", "program": "dft", "energy_above_hull_meV_per_atom": 18, "magnetic_order": "none"}, "notes_on_the_results": {"notes": ["By Löwdin's projections, Cu's d orbitals hold 9.70 electrons, and dxy + dx²−y² − (dxz + dyz)/2 − dz² is −0.05, with z along the axis of Vzz. These counts move charge from anions to cations, so they compare only between sites with like neighbours, and to about 0.03 electron. A positive imbalance makes Vzz more positive, but uneven p orbitals, which aren't counted, often outweigh it.", "At Zr1, Zr2, Rh1, Rh2 and Rh3, a coarser mesh of k-points may change the gradient by up to a quarter, or by 0.04 × 10²¹ V/m² where it is small.", "Where the asymmetry is near 1, Vzz's sign and axis say little."]}, "run_times": {"this_property": ["r²SCAN single point with electric field gradients, 2 runs (8 atoms): 16 s (1,430 k-points) and 30 s (3,094 k-points) on 16 vCPUs (AMD EPYC).", "r²SCAN single point (8 atoms, 640 k-points): 29 s on 4 vCPUs (AMD EPYC).", "Together these used 14 vCPU-minutes."]}}